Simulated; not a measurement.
{"formula": "Y2CuO4", "space_group": "Cmce", "property": "orbital make-up of the electronic states", "method": {"name": "r²SCAN, with Löwdin's projections of the states", "program": "our DFT code", "known_error": "In our tests on 61 crystals, our DFT code and VASP agreed within 0.05 eV on a centre and 1 point on a share nine times in ten, but another choice of orbitals often changes a share by 10 to 60% of itself, and typically moves a centre by 0.1 eV, or by 0.3 for an early metal's d and 0.7 for a metal's p."}, "notes": ["Our DFT code projects the states on free atoms' orbitals, made orthogonal by Löwdin's method, and our own script averages over energy, so counts and shares are approximate.", "A shell's centre is the mean energy of the middle 80% of its filled states, over all its element's atoms, and its marks are the means around their 10% and 90% points. Its count includes its share of the bonds, so a formally empty shell has one too.", "What a shell has below the lowest energy that is counted, as in the 2s bands of N, O and F, is left out, so its count can be short.", "Energies are from the valence-band top, and states are counted down to −12 eV. A shell may have gaps between its marks, so its centre is a mean and needn't be a level. Weight in a distant band can pull a mark far out, and the centre too.", "The shares of the highest filled and the lowest empty state are means over any states that are degenerate with them. Those within 0.3 eV can differ, since a flatter band nearby can outweigh that state.", "The rest of the states lies in shells that aren't named, such as most elements' outer s, or in no orbital, as between the atoms. Most metals' empty p shells aren't projected on, so their neighbours' counts and shares take in part of that weight.", "The d shell of Y is wide enough to take in part of the neighbours' states, so its weight in the filled states can be too high.", "The remaining notes are on the crystal's structure and ground state.", "r²SCAN can choose the wrong magnetic order, or give one to a crystal that really has none."], "caution": "The crystal's structure or ground state is in some doubt; see the notes after the results.", "values": {"filled_shells": {"Y 4d": {"electrons_per_atom": 1.2, "centre_eV": -2.94, "lower_mark_eV": -4.5, "upper_mark_eV": -1.4}, "Cu 3d": {"electrons_per_atom": 9.3, "centre_eV": -2.63, "lower_mark_eV": -4.7, "upper_mark_eV": -1.1}, "O 2p": {"electrons_per_atom": 5.0, "centre_eV": -2.5, "lower_mark_eV": -4.7, "upper_mark_eV": -0.9}}, "shares_within_0.3_eV_of_the_valence_band_top_percent": {"O 2p": 59, "Cu 3d": 34, "Y 4d": 1, "the rest": 5}, "shares_within_0.3_eV_of_the_conduction_band_bottom_percent": {"Cu 3d": 58, "O 2p": 28, "Y 4d": 2, "the rest": 12}, "shares_of_the_highest_filled_state_percent": {"O 2p": 63, "Cu 3d": 33, "the rest": 4}, "shares_of_the_lowest_empty_state_percent": {"Cu 3d": 59, "O 2p": 25, "Y 4d": 2, "the rest": 14}}, "structure": {"cell": {"a": 11.766, "b": 5.454, "c": 5.451}, "sites": [["Y", "8d", 0.3467, 0, 0], ["Cu", "4a", 0, 0, 0], ["O", "8e", 0.25, 0.2416, 0.25], ["O", "8f", 0, 0.2058, 0.7064]], "relaxed_in": "r²SCAN", "starting_structure": "a calculated one from the Materials Project"}, "ground_state": {"method": "r²SCAN", "program": "our DFT code", "energy_above_hull_meV_per_atom": 19, "magnetic_order": "antiferromagnetic"}, "notes_on_the_results": {"notes": ["The remaining notes are on the crystal's structure and ground state.", "An estimate puts this formula's other structure higher. It rests on a stored DFT result in our DFT code's r²SCAN+rVV10, shifted by a fit to the scale of our DFT code's r²SCAN. Only the shift depends on a structure that a learned potential relaxed.", "Without a U, the gap in r²SCAN of a compound with moments on an open d shell can be several times too narrow."]}, "run_times": {"this_property": ["Our DFT code, r²SCAN single point with density of states (14 atoms, 6×6×6 k-mesh, 1,210-point k-mesh for the density of states, spin-polarised): 37 s on 16 vCPUs (AMD EPYC)."]}}